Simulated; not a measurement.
{"formula": "ScOF", "space_group": "P2_1/c", "property": "quasiparticle band gap", "method": {"name": "G₀W₀ from r²SCAN, without phonons or spin–orbit coupling", "program": "dft", "known_error": "In our tests on 11 crystals to which it gave over 7 eV, G₀W₀ from r²SCAN missed the measured band gap by 0.45 eV on average and by up to 0.9, and was too wide in all five oxides and too narrow in three of four fluorides."}, "notes": ["Excitons absorb light below this gap: by some tens of meV in a covalent semiconductor, by up to several tenths of an eV in an oxide, and by 1 to 4 eV where molecular ions or separate groups, such as NO₂⁻ or VO₄³⁻, hold them.", "The DFT code gives the quasiparticle levels, and our own scripts extrapolate them in plane waves and k-points and interpolate them onto a denser mesh of k-points.", "Coordinates of k are in the reciprocal axes of the conventional cell."], "caution": "Some of these results are doubtful; see the notes after them.", "structure": {"cell": {"a": 5.167, "b": 5.146, "c": 5.236, "beta": 99.79}, "sites": [["Sc", "4e", 0.1918, 0.0275, 0.2876], ["O", "4e", 0.0441, 0.7462, 0.5123], ["F", "4e", 0.4424, 0.1724, 0.6598]], "relaxed_in": "r²SCAN", "starting_structure": "a calculated one from the Materials Project"}, "values": {"band_gap_eV": 7.45, "gap_type": "indirect", "valence_top_at": "zone-boundary point k = (0.5, 0.5, 0)", "conduction_bottom_at": "zone-boundary point k = (0.5, 0, 0)", "least_direct_gap_eV": 7.58, "least_direct_gap_at": "near k = (0.33, 0.33, 0)", "numerical_error_eV": 0.08, "quasiparticle_weight_at_valence_top": 0.77, "quasiparticle_weight_at_conduction_bottom": 0.79, "gap_between_the_same_states_in_r²SCAN_eV": 5.05, "gap_between_the_same_states_with_bare_exchange_eV": 17.1}, "ground_state": {"method": "r²SCAN", "program": "dft", "energy_above_hull_meV_per_atom": 0, "band_gap_eV": 5.04, "magnetic_order": "none"}, "notes_on_the_results": {"notes": ["In r²SCAN the valence-band top is at the zone-boundary point k = (0, 0.5, 0), where G₀W₀'s band is too near its own top to tell which is higher.", "On 54 k-points, with the screening and the empty bands cut off at 100 eV, G₀W₀'s gap is an unconverged 7.22 eV. Extrapolating the mesh, from 32 and 54 points, changes that by −0.03 eV. Extrapolating the basis, by runs with harder PAW files and cutoffs of up to 260 eV on a coarser mesh, and by a remainder that is fitted to higher cutoffs in small cells, changes it by +0.26 eV. An edge lies between the mesh's points, where the correction is interpolated. The numerical error is about ±0.08 eV, mostly from the basis.", "The remaining notes are on the crystal's structure and ground state.", "Learned potentials relaxed some other structures of this formula and put them higher, and DFT didn't calculate them, so one may still be lower."]}, "run_times": {"this_property": ["G₀W₀@r²SCAN quasiparticle energies with their ground state, 4 runs (12 atoms): from 16 s (2×2×2 k-mesh, 360 bands, 100 eV screening cutoff) to 88 s (32 k-points, 360 bands, 100 eV screening cutoff) on 4 vCPUs, summing to 3.1 min.", "G₀W₀@r²SCAN quasiparticle energies with their ground state, 2 runs (12 atoms): 31 s (54 k-points, 360 bands, 100 eV screening cutoff) and 48 s (2×2×2 k-mesh, 1,354 bands, 260 eV screening cutoff) on 16 vCPUs (AMD EPYC).", "r²SCAN single point with band energies (12 atoms, 72 k-points, bands at 26 k-points): 7 s on 4 vCPUs (Intel Xeon 6975P-C).", "Together these used 34 vCPU-minutes."]}}